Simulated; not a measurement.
{"formula": "Ge3Te2Se", "space_group": "Pmmn", "property": "electronic permittivity and Born charges", "method": {"name": "HSE06 perturbation theory, with the ions held, on the structure from r²SCAN+rVV10", "program": "dft", "known_error": "In our tests of HSE06 on 19 crystals without moments, the electronic permittivity was typically 2% from the measured one, and at worst 35% too low."}, "notes": ["The values leave out spin–orbit coupling."], "caution": "Some of these results are doubtful; see the notes after them.", "values": {"electronic_permittivity": null, "refractive_index": null, "principal_refractive_indices": null, "birefringence": null, "reflectance_below_the_gap": null, "electronic_polarisability_Å3_per_formula_unit": null, "electronic_permittivity_tensor": null, "born_charges_e": null}, "structure": {"origin_choice": 2, "cell": {"a": 4.131, "b": 12.363, "c": 5.924}, "sites": [["Ge", "2a", 0.25, 0.25, 0.2022], ["Ge", "4e", 0.25, 0.5897, 0.236], ["Te", "4e", 0.25, 0.5792, 0.7482], ["Se", "2a", 0.25, 0.25, 0.7727]], "relaxed_in": "r²SCAN+rVV10", "starting_structure": "a calculated one from the Alexandria database"}, "ground_state": {"method": "r²SCAN+rVV10", "program": "dft", "energy_above_hull_meV_per_atom": 67, "magnetic_order": "none"}, "notes_on_the_results": {"notes": ["The numbers that follow are only as calculated, and are too unsure to count as results. The response to a field didn't converge with the k-points of our usual mesh, and no finer one was run.", "Electronic permittivity ε∞, with the ions held: 36.50 along a, 35.16 along b and 32.51 along c, with a mean of 34.72. Well below the gap and above the vibrations, the mean gives a refractive index of 5.893, and the birefringence is 0.340.", "Born charges in e, as means over directions: Ge1 +6.45 (principal values +3.12, +7.99 and +8.24), Ge2 +8.47, Te −8.26, Se −6.88 (principal values −8.45, −8.41 and −3.78).", "Where the gap without exact exchange is narrow or closed, as it is here, HSE06's electronic permittivity can be far off.", "The structure's stability wasn't tested in HSE06. In r²SCAN+rVV10 a vibration at Γ is imaginary, at 100i cm⁻¹.", "The remaining notes are on the crystal's structure and ground state.", "Another structure of this formula, one from OQMD in space group P3m1, lies 22 meV per atom below the crystal.", "In r²SCAN+rVV10, a gap as narrow as this crystal's is often half the real one, or less."]}, "run_times": {"this_property": ["HSE06 single point (12 atoms, 24 k-points): 13 s on 16 vCPUs (Intel Xeon).", "HSE06 DFPT permittivity and Born charges with their ground state (12 atoms, 24 k-points): 13 min on 32 vCPUs (Intel Xeon).", "Together these used 6.9 vCPU-hours."]}}